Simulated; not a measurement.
{"formula": "C5H9NS2", "space_group": "P-1", "property": "spin–orbit splittings at the band edges", "method": {"name": "r²SCAN with spin–orbit coupling", "program": "dft", "known_error": "In our tests on 11 semiconductors with no atom heavier than tellurium, r²SCAN's split-off energies were typically 5% under the measured ones (in Carrier and Wei, arXiv:cond-mat/0403409), while its gaps are usually too narrow, and its spin splittings have had only one test against measurement (Sakano et al., arXiv:1205.3005)."}, "notes": ["The bands, and so the gap, were made self-consistent with spin–orbit coupling, with no atom moved.", "The crystal has an inversion, which with time reversal keeps every level twofold, so no band's spins are split.", "Coordinates of k are in the reciprocal axes of the conventional cell.", "The remaining notes are on the crystal's structure and ground state.", "In a crystal of molecules, the gap in r²SCAN+rVV10 was typically 35 to 45% narrower than by G₀W₀ in our tests."], "values": {"r²SCAN_gap_without_the_coupling_eV": 3.22, "r²SCAN_gap_with_the_coupling_eV": 3.22, "valence_top_at": "zone-boundary point k = (0, 0.5, 0)", "conduction_bottom_at": "zone-boundary point k = (0.5, 0.5, 0.5)", "valence_spin_splitting_meV": 0, "valence_spin_splitting_coefficient_α_eV_Å": 0, "conduction_spin_splitting_meV": 0, "conduction_spin_splitting_coefficient_α_eV_Å": 0}, "structure": {"cell": {"a": 6.446, "b": 7.456, "c": 7.89, "alpha": 91.26, "beta": 71.96, "gamma": 73.69}, "sites": [["C", "2i", 0.0299, 0.0405, 0.2726], ["C", "2i", 0.0465, 0.235, 0.312], ["C", "2i", 0.1754, 0.4518, 0.6986], ["C", "2i", 0.2126, 0.2927, 0.1538], ["C", "2i", 0.4599, 0.224, 0.1462], ["H", "2i", 0.013, 0.9697, 0.8501], ["H", "2i", 0.1032, 0.9906, 0.6185], ["H", "2i", 0.1011, 0.2409, 0.4305], ["H", "2i", 0.1921, 0.9335, 0.2567], ["H", "2i", 0.1945, 0.2462, 0.0279], ["H", "2i", 0.3186, 0.642, 0.5628], ["H", "2i", 0.4294, 0.7331, 0.9701], ["H", "2i", 0.4797, 0.2784, 0.2678], ["H", "2i", 0.4828, 0.9297, 0.8638], ["N", "2i", 0.1747, 0.6219, 0.6521], ["S", "2i", 0.1015, 0.5509, 0.1814], ["S", "2i", 0.4031, 0.2598, 0.6495]], "relaxed_in": "r²SCAN+rVV10", "starting_structure": "a measured one from the Crystallography Open Database"}, "ground_state": {"method": "r²SCAN+rVV10", "program": "dft", "energy_above_hull_meV_per_atom": 99, "magnetic_order": "none"}, "notes_on_the_results": {"notes": ["Without the coupling, neither edge is a threefold level that lies clear of the other bands, so no split-off energy is given.", "The remaining notes are on the crystal's structure and ground state.", "Its volume ends 6% smaller than in the measured structure from which it began. The calculation leaves out thermal and zero-point expansion."]}, "run_times": {"this_property": ["r²SCAN single point, 2 runs (34 atoms): 4 s (36 k-points) and 6 s (120 k-points) on 16 vCPUs (AMD EPYC).", "r²SCAN single point with band energies, 3 runs (34 atoms, 36 k-points): from 8 s (bands at 30 k-points) to 17 s (bands at 146 k-points) on 16 vCPUs (Intel Xeon), summing to 40 s.", "r²SCAN+SOC single point with band energies (34 atoms, 36 k-points, with a search for the band edges over many further k-points): 25 s on 16 vCPUs (Intel Xeon).", "Together these used 20 vCPU-minutes."]}}